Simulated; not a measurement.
{"formula": "Mn3F8", "space_group": "Cc", "property": "magnetic ordering temperature, exchange couplings and magnons", "method": {"name": "r²SCAN+U+rVV10 (U = 1.7 eV on Mn) fit to collinear orders' energies, with a classical Monte Carlo", "program": "The DFT code and UppASD 6.0.2", "known_error": "On oxides and fluorides with a U it was mostly too low, and came within a quarter of the measured ordering temperature for 7 of 9 in our first test but only 1 of 11 in a second, where it gave 0.1 to 2 times the measured one, and it was far too high for a ferromagnetic iodide."}, "notes": ["These values belong to the calculated collinear order, which may well not be the real one, and another order would have others.", "The couplings are from the energies of collinear orders, with the relaxed crystal held. 23 runs were made, in cells of up to 44 atoms. The k-meshes have 16 to 45 points.", "The Curie–Weiss temperature is much rougher than an ordering temperature, and can have the wrong sign where couplings compete.", "A coupling's neighbours are the number of such pairs that an atom of its first site has, on average.", "With a U the couplings and magnons may still be too strong. Classical spins order too low, which can hide that in the temperature.", "An element's sites are numbered as they come in the structure.", "The remaining notes are on the crystal's structure and ground state.", "In our tests on five chlorides and bromides, the gap in r²SCAN with a U was up to 1.5 eV too narrow. We have tested no fluoride, whose gap may be several eV too narrow.", "r²SCAN+U+rVV10 can choose the wrong magnetic order, or give one to a crystal that really has none."], "caution": "Some of these results are doubtful; see the notes after them.", "values": {"curie_temperature_K": 22, "mean_field_temperature_K": 42, "curie_weiss_temperature_K": 41, "model_keeps_the_order": true, "magnon_bandwidth_meV": 8.2, "spin_wave_stiffness_meV_Å2": 5.2, "exchange_stiffness_pJ_per_m": 0.19, "mean_spins_with_what_they_induce_μB": {"Mn1": 4.0, "Mn2": 5.0, "Mn3": 4.0}, "chief_couplings": [{"pair": "Mn1–Mn3", "distance_Å": 3.15, "neighbours": 1, "J_meV": 2.86}, {"pair": "Mn1–Mn3", "distance_Å": 3.2, "neighbours": 1, "J_meV": 1.65}, {"pair": "Mn1–Mn3", "distance_Å": 4.58, "neighbours": 1, "J_meV": 0.19}, {"pair": "Mn2–Mn3", "distance_Å": 3.17, "neighbours": 1, "J_meV": 3.23}, {"pair": "Mn2–Mn3", "distance_Å": 3.17, "neighbours": 1, "J_meV": 3.02}, {"pair": "Mn2–Mn3", "distance_Å": 4.32, "neighbours": 1, "J_meV": 0.31}, {"pair": "Mn1–Mn2", "distance_Å": 3.28, "neighbours": 1, "J_meV": 2.38}, {"pair": "Mn1–Mn2", "distance_Å": 3.31, "neighbours": 1, "J_meV": 2.57}, {"pair": "Mn1–Mn2", "distance_Å": 5.36, "neighbours": 1, "J_meV": -0.17}, {"pair": "Mn1–Mn2", "distance_Å": 5.41, "neighbours": 1, "J_meV": 0.22}, {"pair": "Mn1–Mn1", "distance_Å": 4.43, "neighbours": 2, "J_meV": -0.16}]}, "structure": {"cell": {"a": 6.592, "b": 10.834, "c": 8.061, "beta": 91.15}, "sites": [["Mn", "4a", -0.0022, 0.0845, -0.0075], ["Mn", "4a", 0, 0.4172, 0.5], ["Mn", "4a", 0.2506, 0.1679, 0.5139], ["F", "4a", 0.0275, 0.0547, 0.6244], ["F", "4a", 0.0441, 0.2405, 0.3965], ["F", "4a", 0.229, 0.1535, 0.0864], ["F", "4a", 0.2593, -0.0247, 0.8769], ["F", "4a", 0.2551, 0.318, 0.6377], ["F", "4a", 0.2643, 0.4836, 0.3987], ["F", "4a", 0.4611, 0.2711, 0.374], ["F", "4a", 0.4563, 0.09, 0.6315]], "relaxed_in": "r²SCAN+U+rVV10 (U = 1.7 eV on Mn)", "starting_structure": "a calculated one from the Materials Project"}, "ground_state": {"method": "r²SCAN+U+rVV10", "program": "dft", "energy_above_hull_meV_per_atom": 99, "magnetic_order": "ferromagnetic", "kind_of_order_is_decided_in_this_method": false}, "notes_on_the_results": {"notes": ["They are fitted to E = −Σ J e·e over pairs of unit vectors, so a positive J favours parallel spins. There are 16 couplings, out to 5.4 Å, which take in those of longer bonds. Of the couplings, 5 are too small to tell from none, and taken as none. The fit has no separate term for one bond within that reach, at 5.44 Å, so its coupling is either missing or taken in by others. The fit misses the energies by 0.06 meV per spin, where those energies span 7.7 meV per spin. With only 7 of the couplings it misses by 0.11, so the others may be standing in for something else, and the results are rough.", "All of one atom's couplings add up to: Mn1 +9.39, Mn2 +11.6, Mn3 +11.3 meV.", "In the model this order is stable against every small turn, so no spiral, canting or other order lies lower.", "The magnons are from linear spin-wave theory without anisotropy. Their stiffness is the geometric mean of three principal values that run from 0.88 to 13 meV Å².", "With the same couplings, quantum spins that all had one S would have mean-field and Curie–Weiss temperatures (S + 1)/S times as large as these classical ones. But the model's moments differ in size, and if the real spins do too, no such factor holds.", "The remaining notes are on the crystal's structure and ground state.", "The magnetic order is undecided, since the lowest states are too close to rank with confidence."]}, "run_times": {"this_property": ["r²SCAN+U+rVV10 single point, 23 runs (spin-polarised): from 9 s (22 atoms, 45 k-points) to 46 s (44 atoms, 24 k-points) on 16 vCPUs, summing to 9.4 min.", "UppASD, classical Heisenberg Monte Carlo temperature scan with the model's ground state and spin waves (6 spins and 22 couplings per cell, supercells of some thousands of spins): 24 s on 16 vCPUs (Intel Xeon).", "Together these used 2.6 vCPU-hours."]}}